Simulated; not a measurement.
{"film": "amorphous In–Ga oxide (In:Ga = 2:1)", "defect": "an oxygen vacancy", "series": "Oxygen vacancies in amorphous In–Ga oxide (In:Ga = 2:1), from site to site", "method": "Plane-wave PAW DFT in our DFT code, at the one k-point (¼, ¼, ¼) and at the film's own fixed lattice. r²SCAN found the structures, with the middle of a smooth cutoff at 330 eV in the searches and then at 540 eV. HSE06, DD-PBE0 and HISS are single points at those structures, at 510 eV. DD-PBE0 has 1/ε∞ = 0.259 of exact exchange, by the film's calculated ε∞, and HISS is a double range-separated hybrid. An even number of electrons was relaxed without spin, and then tested for a lower magnetic state in r²SCAN, but in the hybrids only at saddles with a narrow gap. \"HSE06, relaxed\" is no single point, but has each structure converged again in HSE06. At each charge DFT relaxed starting structures about the site, and for a full shell that stayed there a learned potential proposed more. The lowest form at the site was taken, which needn't be the lowest in the cell. Where hops were searched, it then settled, step by step, into any lower minimum that it reaches with its electrons kept, either over less than 0.2 eV or, if that minimum is no hop away, by a way no higher than its lowest hop. Values are for the settled form unless they say otherwise. A vacancy lies at that O site of the perfect film which is left over when all O are matched to those by the least movement, so it can move while trapped electrons stay on some of the same metals. An ionised one often settles at another site, and its main level then includes that move. Annealing, which wasn't done, would let an ionised one find lower sites and the glass close up further about it, and so raise its levels. A formation energy has the Fermi level at the conduction edge, counts O from ½O₂ and H from ½H₂ at rest, and has Kumagai and Oba's correction for a charge's images. A level (q/q′) is the Fermi level at which those charges tie. Levels are counted from the same method's conduction edge in the perfect cell, with its atoms at rest, so a negative one is in the gap and a positive one in the band. That edge is at Γ, from a 2×2×2 mesh. Electrons that spread over more than a quarter of the atoms are the band's, and give no value. Atoms' shares and charges, lengths and harmonic wavenumbers are r²SCAN's. A free energy adds the ideal gas and three modes for each atom that comes or goes, and no other change in the film's vibrations or edges. To see whether the glass itself had relaxed, each full shell's form was undone, with any missing O put back in the best of up to 25 holes. A form one hop away wasn't, and may include such a gain. It's the end of one of the lowest few hops, and others may end lower. In, Ga and Zn count as bonded to O within 2.65, 2.35 and 2.5 Å, and to H within 2.45, 2.2 and 2.25. A bond to O is broken or made if it passes that by 0.15 Å on both sides. Coordinates are in Å from the O, the vacant site, the H or the middle of two H.", "film's_making": "The film is modelled by 8 cubic, periodic and stoichiometric cells of 180 atoms, with no surface and no hydrogen of their own. A learned potential cooled each from a melt, at 10 K/ps from 1,900 to 700 K, at no pressure. r²SCAN relaxed the cells to zero pressure, though a cube keeps a shear stress of about 1 GPa, and aged them: it put a vacancy (neutral, and +2) or a proton at each O, or a hydride beside each metal atom, relaxed, undid that and relaxed again, and kept any form that was over 0.04 eV lower with no O–O or metal–metal bond. A wider search can still find lower ones. A sputtered or ALD film isn't made so, and its structure may differ.", "known_errors": "At 34 sites r²SCAN's search was repeated with twice the effort and another seed. Of their 60 forms, 49 kept their energy within 0.05 eV. Seven came out lower, by up to 0.4 eV (about 30% of r²SCAN's gap), and four higher, by up to 0.75. Forms in five compositions were relaxed again in cells eight times as large, in r²SCAN at the lower cutoff and with no new search. Some bare vacancies then gave their electrons to the band, and fell by 0.4 to 1.5 eV (30% of r²SCAN's gap or more), so the small cell can hold forms that a film wouldn't. They were all three neutral ones whose filled level lay within 0.3 eV of the conduction edge, three of 13 from there to 0.7, and seven of nine at +1 within 0.6, but none of 13 deeper forms. With electrons kept at the defect, 39 levels moved by 0.05 eV (root mean square; 4% of that gap), and 81 formation energies by 0.06, but 20 others, in which more than five atoms move over 0.5 Å, by 0.18 (15%). At the same structures, 16 r²SCAN levels differed in VASP by 0.04 eV, and 40 formation energies by 0.07 (root mean squares; 3 and 5% of the gap). From each method's conduction edge, 29 levels lay on average 0.57 eV higher in r²SCAN than in the RPA with G₀W₀'s edge, and 0.40 higher in HSE06 (19 and 14% of G₀W₀'s gap). DD-PBE0's and HISS's differed from the RPA's by 2 and 5% of it (root mean squares), though their gaps are 17% wider. Where the ionised vacancy barely stays at its site, how far it settles depends on the search. ", "lab_check": "We found no measured thermodynamic level or formation energy of this defect in an amorphous film, so those and their trends with composition are unchecked. In crystalline ZnO, each method makes the vacancy deep, with no stable +1 charge, as is observed. Its filled level's depth there was 32% (1.0 eV) less than its absorption peak's energy in HSE06, which misses our bar of 0.8 eV, and 9 to 11% less in DD-PBE0 and HISS. With no bar set, 53 neutral vacancies' filled levels in amorphous InGaZnO₄ were compared with the mean optical depths of states in two sorts of transistor, which were put down to vacancies only by comparison with DFT. On average HSE06's were 17 and 31% too shallow, DD-PBE0's 36 and 13% too deep, and HISS's within 15%. HSE06's gap of amorphous InGaZnO₄ is 21% under measured ones, and DD-PBE0's and HISS's are 8 to 9% over.", "cell": {"atoms": "In48 Ga24 O108", "side_Å": 13.19, "film's_density_g/cm³": 6.44}, "site": "cell 4, site 80 (In2Ga), an O that was chosen at random, apart from its cell's others, but its defect then led to a lower form of the cell, in which it needn't be a typical one", "that_O_in_the_perfect_film": {"its_metals_(and_how_many_O_each_has)": "Ga at 1.86 Å (4 O), In at 2.06 Å (6 O), In at 2.08 Å (5 O)", "Bader_charge_e": -1.28, "electron's_potential_energy_over_the_mean_at_O_eV": -0.09, "atoms_within_3.5_Å_xyz": "O 0.00 0.00 0.00; Ga 0.19 1.58 -0.97; In 1.71 -0.94 0.68; In -1.86 0.18 0.92; O -1.58 2.05 -0.37; O 2.85 0.20 -0.77; O 0.75 -2.85 0.47; O -1.53 -1.64 2.10; O 1.35 2.81 -0.26; O 0.39 1.45 -2.76; O 2.26 1.32 1.94; O -3.05 -1.27 -0.08; In -1.72 -2.95 0.50"}, "cell's_gap_eV": {"r²SCAN": 1.5, "HSE06": 2.52, "DD-PBE0": 3.3, "HISS": 3.49, "HSE06, relaxed": 2.57}, "calculated_static_permittivity_in_the_correction": 14.8, "charges": [{"charge": "+2", "starting_structures": "26, of which 5 went to another place or bonding", "has_settled_at_another_O_site": {"its_metals_(and_how_many_O_each_has)": "In at 2.09 Å (5 O), In at 2.11 Å (5 O), In at 2.17 Å (6 O)", "Bader_charge_e": -1.26, "electron's_potential_energy_over_the_mean_at_O_eV": 0.42}, "from_the_chosen_site_Å": 2.96, "film's_change": {"furthest_move": "O by 3.03 Å", "move_over_0.5_Å": "5 O and 3 In", "bonds_broken": "7 In–O and 1 Ga–O", "bonds_made": "7 In–O and 1 Ga–O"}, "atoms_within_3.5_Å_xyz": "In 2.02 -1.02 -0.33; O 1.67 0.27 1.59; O 0.69 -2.30 0.77; In 0.57 2.04 1.43; O -1.29 2.50 0.58; O 0.58 0.28 -2.84; Ga -2.58 1.39 -0.12; O -2.89 -0.17 0.85; O -0.81 0.90 2.80; O 2.89 0.75 -1.27; O -2.33 1.23 -1.91; In -0.30 -1.65 -2.88; Ga 0.77 -0.38 3.24; O 1.63 -2.15 -2.01; In -2.04 -1.04 2.51", "formation_energy_eV": {"r²SCAN": 2.19, "HSE06": 2.35, "DD-PBE0": 3.05, "HISS": 3.5, "HSE06, relaxed": 2.44}, "of_which_the_images'_correction_in_r²SCAN_eV": 0.31, "formation_energy_at_the_chosen_site,_before_it_settles_eV": {"r²SCAN": 3.78, "HSE06": 3.97, "DD-PBE0": 4.68, "HISS": 5.21, "HSE06, relaxed": 3.95}}, {"charge": "+1", "starting_structures": "5, of which 1 gave electrons to the conduction band", "trapped_electrons": {"of_the_highest_filled_level": "In with 5 O has 17% (and gains 0.31 e), In with 4 O has 15% (and gains 0.26 e)", "closest_of_those_metals": "In–In at 3.37 Å, against 3.74 in the perfect film"}, "film's_change": {"furthest_move": "O by 0.80 Å", "move_over_0.5_Å": "4 O and 1 In", "bonds_broken": "4 In–O and 1 Ga–O", "bonds_made": "1 In–O and 2 Ga–O"}, "trapped_electrons'_Kohn–Sham_level_eV": {"r²SCAN": -0.28, "HSE06": -0.67, "DD-PBE0": -1.37, "HISS": -1.15}, "formation_energy_eV": {"r²SCAN": 3.98, "HSE06": 4.1, "DD-PBE0": 4.49, "HISS": 5.08}, "of_which_the_images'_correction_in_r²SCAN_eV": 0.08}, {"charge": "0", "starting_structures": "28", "trapped_electrons": {"of_the_highest_filled_level": "In with 4 O has 19% (and gains 0.58 e), In with 4 O has 18% (and gains 0.53 e)", "closest_of_those_metals": "In–In at 2.83 Å, against 3.74 in the perfect film"}, "film's_change": {"furthest_move": "O by 0.92 Å", "move_over_0.5_Å": "3 O and 1 In", "bonds_broken": "4 In–O and 2 Ga–O", "bonds_made": "2 In–O and 3 Ga–O"}, "atoms_within_3.5_Å_xyz": "In 1.11 -0.62 1.09; In -1.63 0.12 1.04; Ga 0.51 1.58 -1.11; O 1.95 0.40 -0.65; O -1.27 1.85 -0.48; O 0.84 -2.74 0.44; O -2.90 -1.21 -0.07; O 1.31 2.99 -0.18; O -1.60 -1.84 2.18; O 2.21 1.34 2.01; O 0.41 1.56 -2.90", "trapped_electrons'_Kohn–Sham_level_eV": {"r²SCAN": -0.5, "HSE06": -1.02, "DD-PBE0": -1.73, "HISS": -1.53, "HSE06, relaxed": -1.15}, "formation_energy_eV": {"r²SCAN": 3.9, "HSE06": 3.71, "DD-PBE0": 3.75, "HISS": 4.23, "HSE06, relaxed": 3.69}, "a_lower_form_one_hop_away": {"hop": "the vacancy moves", "barrier_in_r²SCAN_eV": 1.89, "formation_energy_eV": {"r²SCAN": 3.27, "HSE06": 2.95, "DD-PBE0": 2.98, "HISS": 3.3, "HSE06, relaxed": 2.93}}}], "level_(+2/0)_from_the_conduction_edge_eV": {"r²SCAN": 0.85, "HSE06": 0.68, "DD-PBE0": 0.35, "HISS": 0.37, "HSE06, relaxed": 0.63}, "that_level_with_the_lower_forms_one_hop_away_eV": {"r²SCAN": 0.54, "HSE06": 0.3, "DD-PBE0": -0.04, "HISS": -0.1, "HSE06, relaxed": 0.25}, "stable_charge_at_the_conduction_edge,_before_any_hop": {"r²SCAN": "+2", "HSE06": "+2", "DD-PBE0": "+2", "HISS": "+2", "HSE06, relaxed": "+2"}, "those_methods_agree_on_it": true, "levels_with_every_charge_at_the_chosen_site_eV": {"(+2/0)": {"r²SCAN": 0.06, "HSE06": -0.13, "DD-PBE0": -0.46, "HISS": -0.49, "HSE06, relaxed": -0.13}, "(+2/+1)": {"r²SCAN": 0.2, "HSE06": 0.13, "DD-PBE0": -0.19, "HISS": -0.13}, "(+1/0)": {"r²SCAN": -0.08, "HSE06": -0.39, "DD-PBE0": -0.73, "HISS": -0.84}}, "correlation_energy_U_there,_the_second_electron's_level_less_the_first's_eV": {"r²SCAN": -0.28, "HSE06": -0.52, "DD-PBE0": -0.54, "HISS": -0.71}, "notes": ["Adding this defect and undoing it lowered the cell by 0.11 eV in r²SCAN, so the search began again from the lower cell, in which the chosen O may have moved, and all values are counted from that.", "At charge +1, in r²SCAN, the highest filled level lies over the conduction edge or within 0.6 eV of it, so in a larger cell the band may take its electrons.", "At charge +1, the program warns of unconfirmed_state in HSE06, DD-PBE0, HISS and relaxed HSE06.", "At charge +1, relaxing in HSE06 led to another structure, with a move of 1.0 Å, so that has no value.", "In DD-PBE0 and HISS, the other charge is the stable one after that hop."], "note_on_the_runs": "A run of rough relaxations has up to four, with the time of all and the steps of the longest.", "run_times": ["rough r²SCAN relaxations of a search, in our DFT code, 23 runs (179 to 180 atoms): 55 to 722 s each on 8 vCPUs (AMD EPYC).", "relaxations with a learned potential, and not DFT, 4 runs (179 atoms): 5 to 11 s each on one shared H100.", "rough r²SCAN relaxations of a search, in our DFT code, 49 runs (179 to 180 atoms): 93 to 6,561 s each on 4 vCPUs (AMD EPYC, Intel Xeon).", "r²SCAN relaxation and single point, in our DFT code, 6 runs (179 to 180 atoms): 273 to 742 s each on 8 vCPUs (AMD EPYC, Intel Xeon).", "single points in HSE06, DD-PBE0, HISS, with the search for lower states, in our DFT code, 4 runs (179 atoms): 47 to 236 s each on one H100.", "HSE06 relaxation and single point, in our DFT code, 4 runs (179 atoms): 28 to 85 s each on one H100.", "the molecule O₂ in each method, in our DFT code (2 atoms): 82 s on one H200.", "r²SCAN force constants by finite differences, in our DFT code (180 atoms): 196 s on 8 vCPUs (AMD EPYC).", "rough r²SCAN relaxations of a search, in our DFT code (180 atoms): 8 s on one H200.", "single points in HSE06, DD-PBE0, HISS, with the search for lower states, in our DFT code (180 atoms): 2,144 s on 16 vCPUs (Intel Xeon).", "HSE06 relaxation and single point, in our DFT code (180 atoms): 1,924 s on 16 vCPUs (Intel Xeon).", "single points in r²SCAN, HSE06, DD-PBE0, HISS, with the search for lower states, in our DFT code (180 atoms): 8,933 s on 32 vCPUs (Intel Xeon).", "single points in HSE06, with the search for lower states, in our DFT code (180 atoms): 46 s on one H100.", "r²SCAN relaxation and single point, in our DFT code (180 atoms): 13 s on one H200."]}